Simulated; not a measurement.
{"formula": "La5Cu2Au5", "space_group": "C2/m", "property": "Mössbauer parameters", "of": {"nucleus": "197Au"}, "method": {"name": "r²SCAN", "program": "dft", "known_error": "Those of linear gold(I) were 11 to 38% too small, and those of square-planar gold(III) up to 1.9 mm/s off, most of all where the measured one is near zero."}, "notes": ["Spin–orbit coupling is left out, which can move the gradients at and beside Au. In our tests it moved some heavy elements' by next to nothing, and Bi's in Bi₂Se₃ by over half.", "The line was fitted to shifts from −1.47 to +2.45 mm/s, so one outside that range may be further off."], "structure": {"cell": {"a": 16.369, "b": 4.217, "c": 11.754, "beta": 132.02}, "sites": [["La", "2a", 0, 0, 0], ["La", "4i", 0.1001, 0, 0.4087], ["La", "4i", 0.1978, 0, 0.8145], ["Cu", "4i", 0.3612, 0, 0.7423], ["Au", "2d", 0, 0.5, 0.5], ["Au", "4i", 0.2568, 0, 0.3309], ["Au", "4i", 0.4309, 0, 0.1433]], "relaxed_in": "r²SCAN", "starting_structure": "a calculated one from the Alexandria database"}, "values": {"sites": {"Au1": {"isomer_shift_mm_per_s": null, "quadrupole_splitting_mm_per_s": -2.29, "Vzz_1e21_V_per_m2": -21.6, "asymmetry": 0.01, "Vzz_axis": "at 18° to its shortest bond (to Au)"}, "Au2": {"isomer_shift_mm_per_s": null, "quadrupole_splitting_mm_per_s": 3.04, "Vzz_1e21_V_per_m2": 28.0, "asymmetry": 0.36, "Vzz_axis": "at 87° to its shortest bond (to Cu)"}, "Au3": {"isomer_shift_mm_per_s": null, "quadrupole_splitting_mm_per_s": -2.86, "Vzz_1e21_V_per_m2": -26.9, "asymmetry": 0.09, "Vzz_axis": "towards a neighbouring Cu"}}}, "ground_state": {"method": "r²SCAN", "program": "dft", "energy_above_hull_meV_per_atom": 42, "magnetic_order": "none"}, "notes_on_the_results": {"notes": ["The parameters are for atoms at rest. Velocities are for the γ ray of 77.3 keV. The splitting has the sign of eQVzz, for the ground level's tabulated quadrupole moment Q of +547 mb (Stone, IAEA, INDC(NDS)-0833, 2021). A site's number counts its element's sites in the structure's order.", "At Au1 the isomer shift comes out as +5.09 mm/s.", "At Au2 the isomer shift comes out as +6.85 mm/s.", "At Au3 the isomer shift comes out as +6.95 mm/s.", "By Löwdin's projections in the DFT code, Au1's d orbitals hold 9.64 electrons, and dxy + dx²−y² − (dxz + dyz)/2 − dz² is −0.01, with z along the axis of Vzz; Au2's d orbitals hold 9.58 electrons, and dxy + dx²−y² − (dxz + dyz)/2 − dz² is +0.01, with z along the axis of Vzz; Au3's d orbitals hold 9.59 electrons, and dxy + dx²−y² − (dxz + dyz)/2 − dz² is +0.01, with z along the axis of Vzz. These counts move charge from anions to cations, so they compare only between sites with like neighbours, and to about 0.03 electron. A positive imbalance makes Vzz more positive, but uneven p orbitals, which aren't counted, often outweigh it.", "The isomer shift is against a source in Pt, from the density at the nucleus by a straight line that is fitted to the measured shifts of 12 sites. It misses those by nearly a fifth of their range, so the shift isn't given as a value."]}, "run_times": {"this_property": ["r²SCAN single point with electric field gradients (12 atoms, 648 k-points): 81 s on 16 vCPUs (Intel Xeon).", "r²SCAN single point with electric field gradients on a coarser k-mesh as a check (12 atoms, 288 k-points): 2.2 min on 4 vCPUs (Intel Xeon).", "r²SCAN single point (12 atoms, 288 k-points): 27 s on 16 vCPUs (AMD EPYC).", "Together these used 38 vCPU-minutes."]}}